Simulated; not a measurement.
{"formula": "Pd2NbGa", "space_group": "P4/mmm", "property": "orbital make-up of the electronic states", "method": {"name": "r²SCAN, with Löwdin's projections of the states", "program": "our DFT code", "known_error": "In our tests on 61 crystals, our DFT code and VASP agreed within 0.05 eV on a centre and 1 point on a share nine times in ten, but another choice of orbitals often changes a share by 10 to 60% of itself, and typically moves a centre by 0.1 eV, or by 0.3 for an early metal's d and 0.7 for a metal's p."}, "notes": ["Our DFT code projects the states on free atoms' orbitals, made orthogonal by Löwdin's method, and our own script averages over energy, so counts and shares are approximate.", "A shell's centre is the mean energy of the middle 80% of its filled states, over all its element's atoms, and its marks are the means around their 10% and 90% points. Its count includes its share of the bonds, so a formally empty shell has one too.", "Energies are from the Fermi level, and states are counted down to −12 eV, or −17 for Nb 4d, Ga 4s and Ga 4p. A shell may have gaps between its marks, so its centre is a mean and needn't be a level. Weight in a distant band can pull a mark far out, and the centre too.", "Densities of states are of both spins, and are converged to about 5%, except beside narrow peaks and in dips. Those at the Fermi level are averaged over about 0.1 eV, so beside a steep edge they take in its tail.", "The rest of the states lies in shells that aren't named, such as most elements' outer s, or in no orbital, as between the atoms. Most metals' empty p shells aren't projected on, so their neighbours' counts and shares take in part of that weight."], "structure": {"cell": {"a": 2.87, "c": 7.396}, "sites": [["Pd", "2g", 0, 0, 0.2761], ["Nb", "1c", 0.5, 0.5, 0], ["Ga", "1d", 0.5, 0.5, 0.5]], "relaxed_in": "r²SCAN", "starting_structure": "a calculated one from the Alexandria database"}, "values": {"filled_shells": {"Pd 4d": {"electrons_per_atom": 9.2, "centre_eV": -3.92, "lower_mark_eV": -5.5, "upper_mark_eV": -2.2}, "Nb 4d": {"electrons_per_atom": 4.2, "centre_eV": -2.21, "lower_mark_eV": -4.9, "upper_mark_eV": -0.4}, "Ga 4s": {"electrons_per_atom": 1.0, "centre_eV": -7.71, "lower_mark_eV": -10.5, "upper_mark_eV": -2.2}, "Ga 4p": {"electrons_per_atom": 2.2, "centre_eV": -4.57, "lower_mark_eV": -8.7, "upper_mark_eV": -1.0}}, "states_at_the_fermi_level_per_eV_per_atom": 0.59, "mean_states_per_eV_per_atom_in_ranges_from_the_fermi_level": {"−1.5 to 0 eV": 0.56, "−0.3 to 0 eV": 0.53, "0 to 0.3 eV": 0.64, "0 to 1.5 eV": 0.57}, "shares_at_the_fermi_level_percent": {"Nb 4d": 50, "Pd 4d": 27, "Ga 4p": 13, "Ga 4s": 3, "the rest": 6}, "states_at_the_fermi_level_per_eV_per_atom_of_its_element": {"Pd 4d": 0.32, "Nb 4d": 1.18, "Ga 4s": 0.071, "Ga 4p": 0.31}}, "ground_state": {"method": "r²SCAN", "program": "our DFT code", "energy_above_hull_meV_per_atom": 74, "magnetic_order": "none"}, "notes_on_the_results": {"notes": ["Within 1.5 eV of the Fermi level the density of states, per eV and atom and averaged over about 0.1 eV, is highest (0.73) at −1.25 eV. Within 1.5 eV of the Fermi level it is lowest (0.41) at the upper end of that range."]}, "run_times": {"this_property": ["Our DFT code, r²SCAN single point with density of states (4 atoms, 720 k-points, 4,761-point k-mesh for the density of states): 16 s on 4 vCPUs (AMD EPYC)."]}}